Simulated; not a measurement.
{"formula": "La3Y13", "space_group": "Amm2", "property": "a calculation that gave no result", "of": {"calculation": "a calculation of field gradients", "settings": {"element": "La", "spin_orbit": false}}, "method": {"name": "a calculation of field gradients, for the crystal as relaxed in r²SCAN", "program": "dft"}, "caution": "The crystal's structure or ground state is in some doubt; see the notes after the results.", "structure": {"cell": {"a": 7.381, "b": 11.731, "c": 12.793}, "sites": [["La", "2a", 0, 0, 0], ["La", "4c", 0.2523, 0, 0.2537], ["Y", "2a", 0, 0, 0.5043], ["Y", "2b", 0.5, 0, 0.5043], ["Y", "2b", 0.5, 0, 0.9993], ["Y", "4c", 0.2499, 0, 0.7502], ["Y", "4d", 0, 0.2482, 0.8356], ["Y", "4e", 0.5, 0.246, 0.8356], ["Y", "8f", 0.251, 0.2476, 0.5844]], "relaxed_in": "r²SCAN", "starting_structure": "a calculated one from the Alexandria database"}, "ground_state": {"method": "r²SCAN", "program": "dft", "energy_above_hull_meV_per_atom": 27, "magnetic_order": "antiferromagnetic", "kind_of_order_is_decided_in_this_method": false}, "notes_on_the_results": {"notes": ["The electrons settled in another state when they were calculated again.", "The remaining notes are on the crystal's structure and ground state.", "The magnetic order is undecided, since the lowest states are too close to rank with confidence. DFT often gives a metal weak moments that the real one lacks, so this one's may not be real."]}, "run_times": {"this_calculation": ["r²SCAN single point with electric field gradients, 2 runs (32 atoms, 54 k-points, spin-polarised): 17 to 24 min each on 16 vCPUs (AMD EPYC)."]}}